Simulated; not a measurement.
{"formula": "Sc10Ge3Te3", "space_group": "P-62m", "property": "magnetic ground state among collinear orders", "method": {"name": "r²SCAN", "program": "dft", "known_error": "On metals with no moment on V to Ni or in an f shell in our tests, it told rightly whether a magnet has a net moment or is an antiferromagnet in 4 of 7, gave moments to 7 of 18 that have no magnetic order, and made weak magnets' moments several times too large. Its competing phases and elements may have used one too. Put on one zero, their energies agreed within 0.13 meV per atom in nine of ten, but about one magnetic run in fifty ended in another state."}, "notes": ["The moments are spins alone, and a site's is that within a sphere whose radius is about 0.4 of its atom's shortest bond.", "A label such as Sc1 counts that element's sites, in the structure's order.", "The values with spin–orbit coupling rest on a further run, with no atom moved and the spins started along c. All the others leave it out.", "The polarisation is averaged over about 0.1 eV.", "r²SCAN can give a metal moments that are too large, or that the real one lacks, and can choose the wrong order."], "caution": "Some of these results are doubtful; see the notes after them.", "structure": {"cell": {"a": 8.237, "c": 5.81}, "sites": [["Sc", "3f", 0.2465, 0, 0], ["Sc", "3g", 0.7531, 0, 0.5], ["Sc", "4h", "1/3", "2/3", 0.2415], ["Ge", "3f", 0.6169, 0, 0], ["Te", "3g", 0.3897, 0, 0.5]], "relaxed_in": "r²SCAN", "starting_structure": "a calculated one from the Alexandria database"}, "values": {"magnetic_order": "ferromagnetic", "kind_of_order_is_decided_in_this_method": true, "net_moment_μB_per_formula_unit": 3.15, "magnetisation_T": 0.11, "site_moments_μB": {"Sc1": 0.13, "Sc2": 0.04, "Sc3": 0.38, "Ge": -0.04}, "spin_polarisation_at_fermi_level_percent": 11, "with_spin_orbit": {"sizes_of_spin_moments_μB": {"Sc": {"from": 0.05, "to": 0.34}}, "net_spin_moment_μB_per_formula_unit": 2.84}, "without_it_on_the_same_k_points": {"sizes_of_spin_moments_μB": {"Sc": {"from": 0.05, "to": 0.34}}, "net_spin_moment_μB_per_formula_unit": 2.84}, "list_of_orders": [{"order": "parallel spins", "energy_meV_per_magnetic_atom": 0}, {"order": "spins opposed in none of the Sc3–Sc3 pairs at 2.81 Å, all at 4.76 Å and all at 5.62 Å (0.3 μB on Sc)", "energy_meV_per_magnetic_atom": 5.3}, {"order": "spins opposed in none of the Sc3–Sc3 pairs at 2.81 Å, 1/3 at 4.76 Å and 1/3 at 5.62 Å", "energy_meV_per_magnetic_atom": 6.0}, {"order": "spins opposed in none of the Sc3–Sc3 pairs at 2.81 Å, 2/3 at 4.76 Å and 2/3 at 5.62 Å (0.3 μB on Sc)", "energy_meV_per_magnetic_atom": 6.6}]}, "ground_state": {"method": "r²SCAN", "program": "dft", "energy_above_hull_meV_per_atom": 56}, "notes_on_the_results": {"notes": ["By their coarse meshes of k-points, the list's energies can be several meV off.", "The pairs that Te bridges at over 140° are Sc–Te–Sc at 5.62 Å (144°).", "This is the lowest state found from 17 collinear starts. The list's distances and energies, per magnetic atom, are from rougher runs with fewer k-points, on the structure relaxed from parallel spins. With the two compared states relaxed and with the full k-points, the best other state lies 7.1 meV per magnetic atom higher. The list leaves out further states, from +26 up. The atoms that count as magnetic here are 2/5 of the Sc."]}}